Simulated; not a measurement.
{"material": "amorphous SiO₂/largely crystalline HfO₂ with an oxide layer of 50% Mg and 50% Rb", "family": "dipole layers between amorphous silica and largely crystalline hafnia", "design": {"dopant": "Rb", "codopant": "Mg", "share": 50}, "added_cations_1e14_per_cm2": {"Mg": 3.63, "Rb": 3.63}, "method": "Learned potentials made this structure. NEP89 quenched the two films, and PET-MAD relaxed them, and then, with every mass set to 25 u, melted the middle of the stack at 5000 K, held it at 3200 K for 4.5 ps, cooled it to 1400 K in 9 ps and then to 100 K, and relaxed it. r²SCAN at 500 eV (PAW, Γ point, dipole correction) then relaxed it for up to 12 steps, towards 0.12 eV/Å. Atoms tagged 0 stayed where the potentials put them, and those tagged 2 moved as one body. The undoped stacks' and crystalline oxides' values were calculated beforehand in the DFT code, with the same PAW files. A threshold shift is the vacuum step of a blank, which is the same stack with a layer of HfO₂, less this stack's.", "check_against_measurements": "This method missed its check: for six elements, differences between mean shifts were 0.32 V off, where 0.25 was allowed and predicting no change gives 0.44. That supports a large change's direction, and not its size. The other quantities are unchecked. No measured shift was compared for Rb.", "limits": "There is no silicon channel, gate metal or fixed charge, and the layer was put at the interface by hand. The potentials have no explicit long-range electrostatics. PET-MAD's energies favour large dipoles more than r²SCAN's do, so it probably exaggerates differences between layers. The slab's free faces can set its gap. The melt's height is fixed by an assumed volume for each oxide, which the added thickness mostly repeats.", "note": "This is one small glass. Its step scatters from glass to glass by 0.6 to 1.2 V, depending on the layer, so only the mean of many is a prediction. A state's shares are as the DFT code divides it among the atoms, and another division would give other shares.", "zero_of_the_shifts": "The blank only adds HfO₂ to HfO₂, which should shift nothing, yet its vacuum step lies 0.26 ± 0.05 V from that of the stack with no layer, for an unknown cause. So the zero of these shifts is unsure by about that much, and those from the blank were mostly more negative than the measured ones.", "threshold_shift_of_all_cells_V": {"mean": -1.329, "standard_error": 0.092, "cells": 126, "mean_from_the_stack_with_no_layer": -1.071}, "r2SCAN": {"vacuum_step_hafnia_less_silica_eV": 0.317, "slab_gap_eV": 3.252, "highest_filled_state_shares": {"O": 0.96, "Si": 0.0, "Hf": 0.04, "Mg": 0.0, "Rb": 0.0}, "lowest_empty_state_shares": {"O": 0.56, "Si": 0.41, "Hf": 0.0, "Mg": 0.01, "Rb": 0.02}, "threshold_shift_V": -2.244, "largest_force_left_eV_per_angstrom": 0.664, "dopants": {"Mg": {"effective_coordination_number": 4.4, "oxygen_bond_angstrom": 2.026, "share_of_its_oxygens_on_Si": 0.44, "share_of_its_oxygens_on_Hf": 0.56}, "Rb": {"effective_coordination_number": 6.59, "oxygen_bond_angstrom": 3.032, "share_of_its_oxygens_on_Si": 0.57, "share_of_its_oxygens_on_Hf": 0.57}}, "Si_O_Si_bridges": 44, "oxygens_on_one_Si": 8, "O_O_bonds": 0}, "structure_from_the_learned_potentials": {"cell_angstrom": [10.5, 10.5, 28.0], "elements": "O O O O Si O O Si Si Si O O Si O O O O Si Si O O O O O Si Si O Si O O O O O Si Si Si O Si Si Si Si O O O O O O Si O O O O O O O O O O Si Si Si O O Si O O Si O O O Si O O O O O Hf O O Hf O O O O Hf O O O O O O O Hf O Hf O Hf O O Hf O O Hf Hf Hf Hf O Hf Hf O O Hf O O Hf O O O O O O Hf Hf O Hf O O O O O Hf Hf Hf O O Hf O Hf O O Hf O O O Mg Rb O O Mg O Rb O Mg Mg O Rb Rb O", "tags": "10110100000110001001000101100101011111111000110110010101111011101001000121111222212212211111221112221112111221121212212121112112121222221221122211111111111111", "positions_angstrom": [[2.797, 6.506, 9.803], [8.428, 9.501, 7.155], [1.445, 2.68, 9.131], [7.655, 5.495, 14.27], [6.46, 1.243, 5.678], [6.789, 6.637, 11.347], [7.334, 5.438, 5.396], [0.918, 10.482, 6.193], [5.293, 10.36, 7.923], [8.407, 6.592, 5.854], [3.147, 2.494, 5.762], [9.295, 3.648, 10.679], [6.391, 8.113, 10.736], [2.041, 4.934, 5.732], [6.105, 4.55, 7.645], [6.341, 0.931, 7.271], [5.025, 0.101, 9.512], [0.314, 2.493, 8.005], [7.405, 8.448, 7.85], [5.466, 1.238, 11.799], [0.814, 1.424, 6.915], [8.409, 8.034, 5.023], [5.873, 8.886, 7.462], [5.218, 5.072, 9.956], [0.693, 5.272, 6.6], [5.886, 10.407, 12.79], [4.572, 10.011, 13.545], [3.574, 0.929, 5.807], [9.287, 2.164, 8.398], [7.28, 2.908, 14.299], [3.861, 0.274, 7.282], [4.812, 8.001, 10.365], [2.281, 0.068, 5.295], [1.178, 9.398, 8.957], [9.33, 5.599, 14.321], [10.497, 4.395, 11.468], [2.578, 8.013, 11.98], [1.24, 6.491, 9.409], [9.142, 2.103, 10.112], [6.536, 4.313, 14.157], [4.606, 1.421, 10.4], [7.872, 6.982, 7.346], [10.147, 10.115, 5.244], [5.003, 0.852, 5.009], [6.584, 9.212, 11.899], [0.66, 8.042, 9.595], [0.218, 3.897, 7.264], [5.668, 5.452, 11.463], [4.968, 2.665, 9.428], [9.927, 5.966, 5.828], [1.153, 6.205, 7.827], [3.087, 1.675, 11.01], [7.592, 0.254, 5.018], [9.726, 7.111, 14.549], [3.555, 4.084, 7.772], [7.854, 1.505, 10.754], [10.002, 5.008, 12.875], [6.169, 4.269, 12.465], [1.515, 1.986, 10.594], [6.264, 4.364, 6.014], [3.563, 7.197, 11.07], [1.807, 0.038, 9.74], [0.416, 5.615, 10.458], [4.898, 4.13, 8.686], [10.486, 1.32, 10.757], [6.743, 2.852, 5.564], [3.355, 4.049, 6.147], [1.244, 3.321, 11.654], [0.94, 9.397, 7.397], [4.732, 4.597, 5.458], [8.635, 9.6, 5.546], [7.382, 8.448, 9.482], [4.587, 9.57, 21.176], [7.036, 0.481, 13.751], [8.623, 9.532, 17.378], [5.972, 4.289, 18.887], [9.666, 4.079, 17.363], [7.356, 0.824, 22.936], [2.058, 9.568, 20.97], [0.816, 2.57, 22.558], [7.356, 7.826, 22.947], [8.81, 6.084, 17.492], [7.356, 4.319, 22.942], [4.912, 4.324, 22.984], [4.557, 0.881, 17.706], [4.912, 7.818, 22.987], [4.591, 2.572, 21.171], [8.429, 7.842, 19.34], [5.909, 0.85, 19.216], [8.5, 4.141, 19.184], [3.114, 4.308, 19.39], [3.185, 9.811, 17.254], [6.061, 2.571, 22.565], [9.834, 9.57, 21.179], [4.847, 4.351, 17.146], [3.405, 5.75, 17.312], [7.099, 2.559, 18.844], [4.914, 0.823, 22.987], [7.307, 6.079, 20.987], [6.059, 9.57, 22.568], [9.895, 4.548, 15.438], [3.22, 7.852, 19.204], [9.844, 0.773, 17.823], [0.811, 6.071, 22.561], [1.935, 2.685, 18.787], [1.934, 9.593, 18.955], [0.745, 0.827, 19.225], [3.473, 7.821, 21.456], [6.055, 6.072, 22.568], [1.092, 7.024, 16.931], [0.745, 4.532, 18.524], [8.72, 7.822, 21.469], [3.335, 2.578, 17.292], [7.306, 9.572, 20.983], [7.146, 6.129, 18.738], [4.59, 6.073, 21.168], [10.168, 4.324, 22.989], [0.469, 2.402, 17.257], [2.109, 7.824, 22.934], [5.851, 2.432, 17.062], [9.836, 6.074, 21.175], [2.055, 6.128, 18.781], [7.062, 9.606, 18.749], [3.238, 0.839, 19.327], [3.476, 4.322, 21.453], [6.095, 10.284, 16.907], [8.484, 0.84, 19.328], [2.062, 2.573, 20.97], [6.005, 7.928, 18.64], [2.109, 4.318, 22.927], [1.993, 8.649, 16.015], [3.478, 0.821, 21.453], [8.724, 4.323, 21.468], [10.169, 0.822, 22.987], [9.838, 2.574, 21.175], [0.814, 9.568, 22.56], [0.652, 7.869, 19.266], [8.726, 0.822, 21.465], [2.109, 0.819, 22.924], [8.426, 2.286, 17.173], [9.841, 7.843, 17.784], [2.06, 6.077, 20.974], [10.167, 7.819, 22.991], [7.311, 2.577, 20.981], [7.214, 2.156, 12.457], [2.645, 1.579, 14.127], [3.66, 7.796, 15.415], [4.288, 6.084, 12.07], [4.553, 7.449, 17.327], [6.032, 6.002, 17.048], [10.266, 8.796, 12.433], [5.194, 4.398, 15.052], [3.298, 8.672, 13.61], [6.984, 1.448, 15.643], [0.578, 9.632, 17.284], [2.271, 5.361, 14.61], [7.022, 8.145, 15.081], [1.668, 9.508, 14.352]]}, "structure_after_r2SCAN": {"cell_angstrom": [10.5, 10.5, 28.0], "elements": "O O O O Si O O Si Si Si O O Si O O O O Si Si O O O O O Si Si O Si O O O O O Si Si Si O Si Si Si Si O O O O O O Si O O O O O O O O O O Si Si Si O O Si O O Si O O O Si O O O O O Hf O O Hf O O O O Hf O O O O O O O Hf O Hf O Hf O O Hf O O Hf Hf Hf Hf O Hf Hf O O Hf O O Hf O O O O O O Hf Hf O Hf O O O O O Hf Hf Hf O O Hf O Hf O O Hf O O O Mg Rb O O Mg O Rb O Mg Mg O Rb Rb O", "tags": "10110100000110001001000101100101011111111000110110010101111011101001000121111222212212211111221112221112111221121212212121112112121222221221122211111111111111", "positions_angstrom": [[2.854, 6.494, 9.683], [8.428, 9.501, 7.155], [1.396, 2.714, 9.16], [7.598, 5.427, 14.132], [6.46, 1.243, 5.678], [6.88, 6.629, 11.256], [7.334, 5.438, 5.396], [0.918, 10.482, 6.193], [5.293, 10.36, 7.923], [8.407, 6.592, 5.854], [3.147, 2.494, 5.762], [9.238, 3.674, 10.67], [6.469, 8.082, 10.615], [2.041, 4.934, 5.732], [6.105, 4.55, 7.645], [6.341, 0.931, 7.271], [4.982, 0.094, 9.501], [0.314, 2.493, 8.005], [7.405, 8.448, 7.85], [5.434, 1.257, 11.743], [0.814, 1.424, 6.915], [8.409, 8.034, 5.023], [5.873, 8.886, 7.462], [5.198, 5.085, 9.925], [0.693, 5.272, 6.6], [5.881, 10.434, 12.699], [4.623, 10.119, 13.574], [3.574, 0.929, 5.807], [9.287, 2.164, 8.398], [7.256, 2.86, 14.113], [3.861, 0.274, 7.282], [5.015, 7.876, 9.951], [2.281, 0.068, 5.295], [1.144, 9.42, 8.967], [9.257, 5.584, 14.231], [10.468, 4.42, 11.426], [2.872, 8.43, 11.464], [1.283, 6.498, 9.389], [9.094, 2.13, 10.082], [6.466, 4.242, 14.025], [4.543, 1.421, 10.375], [7.872, 6.982, 7.346], [10.147, 10.115, 5.244], [5.003, 0.852, 5.009], [6.42, 9.154, 11.807], [0.708, 8.047, 9.604], [0.218, 3.897, 7.264], [5.688, 5.513, 11.395], [4.927, 2.662, 9.412], [9.927, 5.966, 5.828], [1.153, 6.205, 7.827], [3.026, 1.641, 10.985], [7.592, 0.254, 5.018], [9.526, 7.11, 14.683], [3.555, 4.084, 7.772], [7.756, 1.532, 10.594], [9.954, 5.234, 12.721], [6.115, 4.273, 12.331], [1.442, 1.951, 10.589], [6.264, 4.364, 6.014], [3.719, 7.327, 10.774], [1.599, 0.17, 9.674], [0.481, 5.567, 10.385], [4.898, 4.13, 8.686], [10.388, 1.359, 10.816], [6.743, 2.852, 5.564], [3.355, 4.049, 6.147], [1.179, 3.315, 11.668], [0.94, 9.397, 7.397], [4.732, 4.597, 5.458], [8.635, 9.6, 5.546], [7.537, 8.508, 9.467], [4.618, 9.306, 20.697], [7.173, 0.426, 13.498], [8.611, 9.301, 16.851], [6.01, 4.051, 18.598], [9.677, 3.801, 17.006], [7.387, 0.559, 22.457], [2.089, 9.304, 20.491], [0.847, 2.306, 22.079], [7.386, 7.562, 22.468], [8.759, 5.765, 17.085], [7.386, 4.054, 22.463], [4.943, 4.06, 22.505], [4.562, 0.611, 17.267], [4.943, 7.554, 22.508], [4.622, 2.308, 20.692], [8.454, 7.62, 18.818], [5.905, 0.583, 18.794], [8.538, 3.849, 18.765], [3.25, 3.965, 18.838], [3.208, 9.485, 16.827], [6.092, 2.306, 22.086], [9.865, 9.305, 20.7], [4.703, 4.098, 17.022], [3.32, 5.58, 16.877], [7.093, 2.307, 18.436], [4.944, 0.558, 22.508], [7.338, 5.814, 20.508], [6.09, 9.306, 22.089], [9.926, 4.407, 15.122], [3.209, 7.587, 18.765], [9.841, 0.5, 17.344], [0.841, 5.806, 22.082], [1.937, 2.377, 18.321], [1.902, 9.311, 18.49], [0.737, 0.556, 18.748], [3.503, 7.556, 20.977], [6.086, 5.807, 22.089], [1.089, 6.743, 16.42], [0.774, 4.229, 18.142], [8.75, 7.558, 20.99], [3.285, 2.256, 16.79], [7.336, 9.308, 20.504], [7.129, 5.905, 18.333], [4.62, 5.808, 20.689], [10.199, 4.06, 22.51], [0.474, 2.128, 16.775], [2.14, 7.559, 22.455], [5.805, 2.252, 16.741], [9.866, 5.81, 20.696], [1.955, 5.927, 18.303], [7.095, 9.372, 18.301], [3.23, 0.573, 18.853], [3.506, 4.057, 20.974], [6.128, 10.109, 16.469], [8.5, 0.574, 18.853], [2.093, 2.309, 20.491], [5.997, 7.741, 18.218], [2.14, 4.053, 22.448], [1.982, 8.381, 15.556], [3.508, 0.556, 20.974], [8.754, 4.058, 20.988], [10.2, 0.558, 22.508], [9.869, 2.31, 20.696], [0.845, 9.304, 22.081], [0.621, 7.599, 18.675], [8.757, 0.557, 20.986], [2.14, 0.554, 22.445], [8.424, 2.042, 16.739], [9.761, 7.566, 17.125], [2.09, 5.813, 20.495], [10.197, 7.554, 22.512], [7.342, 2.312, 20.502], [7.186, 2.188, 12.294], [2.369, 1.536, 14.138], [3.673, 7.621, 14.904], [4.36, 6.312, 11.937], [4.482, 7.228, 17.008], [5.912, 5.745, 16.769], [9.797, 9.101, 12.514], [5.081, 4.244, 14.811], [3.361, 8.763, 13.259], [7.01, 1.311, 15.36], [0.582, 9.394, 16.776], [2.474, 5.146, 14.198], [6.692, 7.978, 14.763], [1.602, 9.34, 13.954]]}, "run_times": ["melt and quench of 2 cells with the learned potential PET-MAD, 64 runs (158 atoms): 4,064 to 5,571 s each on 4 vCPUs (AMD EPYC).", "r²SCAN relaxation, 126 runs (158 atoms): 115 to 1,168 s each on 16 vCPUs (AMD EPYC, Intel Xeon).", "HSE06 single point, 4 runs (158 atoms): 514 to 966 s each on 16 vCPUs (AMD EPYC, Intel Xeon)."]}